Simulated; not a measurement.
{"formula": "Sr5H(PO4)3", "space_group": "P6_3/m", "property": "relaxed structure and formation energy", "method": {"name": "r²SCAN", "program": "dft", "known_error": "On oxides and halides in our tests, it missed measured formation enthalpies by 0.07 eV per atom and volumes by 1% on average. Its competing phases and elements may have used any of our builds. Put on one zero, their energies agreed within 0.13 meV per atom in nine of ten, but about one magnetic run in fifty ended in another state."}, "notes": ["A learned potential took the relaxation's first steps, and DFT finished it. No distortion of lower symmetry was looked for, except any that an order of spins or orbitals brings, so the crystal may be unstable against one.", "The hull is built from a list of measured and predicted phases of these elements, in the same method. Most of those were relaxed by a learned potential and then loosely by DFT, which in a few left the potential's cell as it was.", "A label such as Sr1 counts that element's sites, in the structure's order.", "Our list of phases has no other structure of this formula, so none was compared.", "The gap in r²SCAN is typically 20 to 30% too narrow, by our tests."], "values": {"formation_energy_eV_per_atom": -3.006, "energy_above_hull_meV_per_atom": 0, "cohesive_energy_eV_per_atom": 5.65, "band_gap_eV": 4.92, "gap_is_direct": false, "least_direct_gap_eV": 4.98, "density_g_per_cm3": 4.02, "volume_Å3_per_atom": 14.24, "magnetic_order": "none", "dimensions_of_bonding": 3, "is_polar": false, "nearest_neighbours_Å": {"P–O": 1.54, "Sr–H": 2.42, "Sr–O": 2.49}, "neighbours": {"Sr1": "9 O (6 at 2.57 and 3 at 2.90 Å)", "Sr2": "1 H at 2.42 Å and 6 O at 2.49 to 2.75 Å [distorted SrHO₆ pentagonal bipyramid; 2 more O at 3.43 Å]", "H": "3 Sr at 2.42 Å", "P": "4 O (3 at 1.54 and 1 at 1.55 Å)", "O1 and O2": "1 P at 1.54 to 1.55 Å and 3 Sr at 2.49 to 2.75 Å", "O3": "1 P at 1.54 Å and 3 Sr (1 at 2.53, 1 at 2.65 and 1 at 2.90 Å)"}, "shortest_distances_of_other_pairs_Å": {"Sr–Sr": 3.64}, "lowest_mixture_of_other_formulas": [{"formula": "Sr5(PO4)3(OH)", "space_group": "P6_3", "share_of_atoms": 0.952, "formation_energy_eV_per_atom": -3.051, "structure_is_by_analogy": true}, {"formula": "SrO", "space_group": "Fm-3m", "share_of_atoms": 0.017, "formation_energy_eV_per_atom": -2.976, "structure_is_from": "the Materials Project"}, {"formula": "SrP", "space_group": "P-62m", "share_of_atoms": 0.017, "formation_energy_eV_per_atom": -1.251, "structure_is_from": "the Materials Project"}, {"formula": "SrPH", "space_group": "R3m", "share_of_atoms": 0.013, "formation_energy_eV_per_atom": -0.903, "structure_is_from": "OQMD"}], "energy_above_that_mixture_meV_per_atom": -16}, "structure": {"cell": {"a": 9.733, "c": 7.292}, "sites": [["Sr", "4f", "1/3", "2/3", 0.0001], ["Sr", "6h", 0.255, 0.0142, 0.25], ["H", "2a", 0, 0, 0.25], ["P", "6h", 0.0324, 0.6321, 0.25], ["O", "6h", 0.1197, 0.5361, 0.25], ["O", "6h", 0.4802, 0.3312, 0.25], ["O", "12i", 0.0849, 0.7396, 0.0787]], "relaxed_in": "r²SCAN", "before_relaxation": {"source": "a guess, made by putting other elements into another crystal's structure, and relaxing or resizing it with learned potentials", "space_group": "P6_3/m", "cell": {"a": 9.751, "c": 7.309}, "sites": [["Sr", "4f", "1/3", "2/3", 0], ["Sr", "6h", 0.2539, 0.0136, 0.25], ["H", "2a", 0, 0, 0.25], ["P", "6h", 0.0325, 0.6307, 0.25], ["O", "6h", 0.1187, 0.5339, 0.25], ["O", "6h", 0.4803, 0.3311, 0.25], ["O", "12i", 0.0852, 0.738, 0.0787]]}}, "notes_on_the_results": {"notes": ["Through its 9 O, Sr1 shares faces with 2 Sr, edges with 6 Sr and 3 P, and corners with 3 P. Through its 1 H and 6 O, Sr2 shares edges with 4 Sr and 1 P, and corners with 6 Sr and 4 P. Through its 4 O, P shares edges with 3 Sr, and corners with 6 Sr.", "The formation energy is relative to fcc Sr (ferromagnetic in r²SCAN, unlike the real metal; the moments lower that metal by about 8 meV per Sr atom), H₂ molecules, black P (measured enthalpies usually start from red P or else from white P, which lies higher) and O₂ molecules.", "The relaxed crystal is itself among the listed phases, one built by analogy with a form of Sr₅P₃O₁₂F.", "No moments survive from a start with parallel spins.", "The band gap is indirect, from K to Γ. The least direct gap lies at K."]}, "run_times": {"relaxation_and_ground_state": ["The learned potential PET-MAD, first guess at the structure, which DFT may not use (42 atoms): 17 s on 4 vCPUs (AMD EPYC).", "r²SCAN single point, 2 runs (42 atoms): 13 s (80 k-points) and 26 s (36 k-points, spin-polarised) on 16 vCPUs (Intel Xeon).", "r²SCAN relaxation (42 atoms, 36 k-points, 5 steps): 22 s on 16 vCPUs (Intel Xeon).", "r²SCAN single point with band energies, 2 runs (42 atoms, 36 k-points): 12 s (bands at 18 k-points) and 26 s (bands at 49 k-points) on 16 vCPUs (Intel Xeon).", "Together these used 28 vCPU-minutes."]}}